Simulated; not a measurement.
{"material": "amorphous SiO₂/largely crystalline HfO₂ with an oxide layer of U, at 3.6×10¹⁴ cations/cm²", "family": "thinner and thicker dipole layers between amorphous silica and largely crystalline hafnia", "design": {"dopant": "U", "codopant": null, "share": 50, "cations": 4}, "added_cations_1e14_per_cm2": {"U": 3.63}, "method": "Learned potentials made this structure. NEP89 quenched the two films, and PET-MAD relaxed them, and then, with every mass set to 25 u, melted the middle of the stack at 5000 K, held it at 3200 K for 4.5 ps, cooled it to 1400 K in 9 ps and then to 100 K, and relaxed it. r²SCAN at 500 eV (PAW, Γ point, dipole correction) then relaxed it for up to 12 steps, towards 0.12 eV/Å. Atoms tagged 0 stayed where the potentials put them, and those tagged 2 moved as one body. The undoped stacks' and crystalline oxides' values were calculated beforehand in the DFT code, with the same PAW files. A threshold shift is the vacuum step of a blank, which is the same stack with a layer of HfO₂, less this stack's. The blank's layer has as many cations as this one. What HSE06 adds to the blank is taken from a blank with eight. No cell was tested for whether bonds still join the silica to the hafnia.", "check_against_measurements": "At this dose the method failed its check. With La, Al and Y, mean shifts from the blank were 0.165 V off, where predicting no shift gives 0.166, though the three came out in the measured order. From the stack with no layer, which wasn't the check's zero, they were 0.05 V off. The measured values were interpolated or scaled from other doses, and the other elements and quantities are unchecked at this one. No measured shift was compared for U.", "limits": "There is no silicon channel, gate metal or fixed charge, and the layer was put at the interface by hand. The potentials have no explicit long-range electrostatics. PET-MAD's energies favour large dipoles more than r²SCAN's do, so it probably exaggerates differences between layers. The slab's free faces can set its gap. The melt's height is fixed by an assumed volume for each oxide, which the added thickness mostly repeats.", "note": "This is one small glass. Its step scatters from glass to glass by 0.6 to 1.2 V, depending on the layer, so only the mean of many is a prediction. A state's shares are as the DFT code divides it among the atoms, and another division would give other shares.", "zero_of_the_shifts": "The blank only adds HfO₂ to HfO₂, which should shift nothing, yet its vacuum step lies 0.21 ± 0.05 V from that of the stack with no layer, for an unknown cause. So the zero of these shifts is unsure by about that much, and those from the blank were mostly more negative than the measured ones.", "threshold_shift_of_all_cells_V": {"mean": -0.295, "standard_error": 0.068, "cells": 122, "mean_from_the_stack_with_no_layer": -0.094}, "r2SCAN": {"vacuum_step_hafnia_less_silica_eV": -1.95, "slab_gap_eV": 0.515, "highest_filled_state_shares": {"Si": 0.05, "O": 0.95, "Hf": 0.0, "U": 0.0}, "lowest_empty_state_shares": {"Si": 0.0, "O": 0.09, "Hf": 0.0, "U": 0.9}, "threshold_shift_V": 0.51, "largest_force_left_eV_per_angstrom": 0.093, "dopants": {"U": {"effective_coordination_number": 4.59, "oxygen_bond_angstrom": 2.021, "share_of_its_oxygens_on_Si": 0.25, "share_of_its_oxygens_on_Hf": 0.7}}, "Si_O_Si_bridges": 44, "oxygens_on_one_Si": 9, "O_O_bonds": 0}, "structure_from_the_learned_potentials": {"cell_angstrom": [10.5, 10.5, 29.0], "elements": "Si Si Si O O Si O Si O O O O O Si O Si O Si O O O Si O O Si O O O O O Si Si Si O Si Si O Si O O O O Si O Si O O O O O Si Si O O O Si Si O O O Si O O Si O O O O O O O O O O Hf O Hf Hf Hf O O Hf O O O O O O Hf Hf O Hf Hf O O Hf Hf O O Hf Hf Hf O O O Hf O Hf O Hf Hf O O O O O Hf O O Hf O O O O O O O O O O Hf O O O O O Hf O O Hf O O O Hf O O O O O O O O O U U U O O O U", "tags": "0111111110000101010111011111001000110011111001111100000000010000100101112111222211211221122121221212212121112212111211221111212112112221212222211111111111111111", "positions_angstrom": [[6.223, 4.49, 6.74], [5.782, 4.649, 9.613], [7.952, 2.818, 10.753], [8.938, 4.308, 15.961], [8.939, 9.248, 13.367], [2.708, 4.622, 10.31], [1.223, 4.668, 9.571], [1.219, 0.837, 12.561], [2.796, 3.214, 11.097], [4.187, 0.811, 6.089], [7.568, 8.087, 6.191], [6.368, 3.982, 8.268], [7.666, 4.291, 5.992], [5.138, 6.308, 14.115], [9.73, 7.758, 7.672], [6.312, 3.68, 12.928], [4.166, 2.169, 8.284], [6.866, 7.894, 16.13], [9.373, 4.705, 7.926], [0.128, 2.041, 12.702], [6.06, 7.525, 14.778], [3.776, 2.101, 11.744], [4.89, 8.663, 6.544], [6.061, 5.49, 17.96], [8.959, 7.914, 12.322], [6.475, 5.969, 10.092], [7.737, 7.534, 11.379], [6.484, 9.398, 10.612], [3.679, 10.112, 8.383], [10.27, 10.38, 7.4], [7.281, 10.374, 9.649], [9.988, 9.17, 8.414], [6.169, 7.696, 7.0], [6.127, 0.39, 8.565], [6.403, 7.679, 10.308], [3.532, 7.25, 11.691], [9.416, 6.224, 5.643], [9.2, 7.764, 6.137], [9.316, 3.434, 10.104], [1.152, 2.569, 18.359], [4.601, 5.454, 15.381], [10.298, 8.168, 11.376], [1.067, 8.994, 10.727], [8.571, 9.499, 9.091], [10.389, 3.931, 8.939], [4.843, 7.598, 10.881], [7.86, 1.248, 10.393], [6.43, 3.492, 10.619], [2.741, 5.88, 11.305], [3.968, 7.051, 13.266], [9.216, 4.729, 6.296], [3.746, 9.859, 6.763], [6.428, 7.874, 8.624], [5.076, 3.48, 6.134], [2.205, 9.547, 6.222], [0.645, 10.102, 6.066], [0.906, 2.618, 6.397], [0.977, 9.071, 9.034], [0.717, 1.18, 5.595], [4.99, 2.762, 12.612], [3.995, 2.358, 6.663], [5.842, 6.102, 6.702], [2.51, 2.918, 6.271], [4.596, 0.791, 9.046], [4.366, 1.088, 10.618], [0.59, 2.769, 8.017], [10.373, 3.712, 5.72], [7.825, 9.263, 16.128], [10.183, 8.895, 5.371], [2.431, 8.411, 11.364], [5.531, 0.384, 14.821], [5.946, 5.268, 13.082], [9.737, 4.564, 21.806], [7.902, 6.655, 16.412], [8.04, 4.796, 17.84], [0.702, 2.295, 15.3], [0.988, 0.429, 22.099], [6.237, 8.338, 23.196], [2.733, 3.091, 23.199], [6.237, 9.811, 21.807], [5.942, 8.224, 17.478], [1.006, 4.664, 18.217], [6.237, 1.839, 21.614], [1.061, 8.252, 19.735], [8.072, 5.952, 19.689], [4.485, 1.794, 23.572], [0.987, 1.799, 23.572], [2.836, 8.539, 17.963], [6.171, 6.987, 19.415], [9.737, 3.093, 23.199], [2.738, 9.814, 21.813], [9.833, 1.936, 19.38], [6.234, 3.09, 23.198], [4.53, 5.946, 20.067], [0.987, 7.047, 23.572], [9.74, 8.342, 23.201], [1.229, 9.782, 18.357], [2.737, 1.842, 21.613], [7.894, 0.747, 19.922], [4.487, 0.428, 22.098], [4.485, 5.676, 22.092], [2.149, 2.019, 16.686], [6.24, 7.088, 21.61], [7.897, 3.218, 12.395], [7.983, 1.795, 23.57], [9.609, 6.213, 15.254], [10.098, 6.091, 17.646], [4.49, 9.73, 18.263], [7.988, 7.045, 23.565], [0.986, 5.681, 22.096], [8.028, 9.938, 18.206], [0.983, 4.242, 23.625], [9.167, 1.021, 17.772], [4.729, 0.586, 19.878], [7.395, 3.411, 19.459], [4.486, 4.236, 23.62], [9.749, 7.337, 19.396], [2.877, 5.765, 18.1], [9.743, 1.844, 21.615], [2.738, 8.34, 23.199], [0.816, 0.028, 16.462], [1.014, 5.753, 19.941], [0.976, 0.066, 11.162], [6.829, 3.021, 17.062], [7.985, 4.237, 23.621], [4.556, 3.266, 18.824], [9.739, 9.814, 21.812], [0.028, 8.003, 15.401], [0.07, 4.738, 14.1], [6.236, 4.561, 21.807], [2.865, 7.157, 19.532], [9.026, 6.745, 13.472], [4.488, 7.043, 23.565], [2.736, 7.091, 21.612], [9.748, 7.093, 21.613], [8.696, 1.303, 14.849], [7.986, 5.676, 22.094], [0.949, 10.287, 13.775], [2.734, 4.564, 21.81], [7.987, 0.426, 22.099], [4.489, 9.484, 23.624], [7.986, 9.486, 23.624], [0.989, 9.49, 23.629], [4.225, 4.567, 17.101], [2.773, 1.293, 12.734], [6.16, 0.443, 17.717], [9.645, 3.852, 18.751], [7.853, 8.405, 19.502], [2.974, 0.509, 17.823], [2.216, 4.05, 16.637], [6.689, 3.255, 14.468], [4.141, 4.709, 9.506], [9.836, 8.933, 18.05], [6.217, 1.722, 15.782], [6.007, 2.124, 19.443], [9.92, 9.878, 15.066], [4.203, 2.544, 16.276], [4.633, 8.41, 19.726], [0.719, 0.499, 19.883], [9.65, 3.039, 14.296]]}, "structure_after_r2SCAN": {"cell_angstrom": [10.5, 10.5, 29.0], "elements": "Si Si Si O O Si O Si O O O O O Si O Si O Si O O O Si O O Si O O O O O Si Si Si O Si Si O Si O O O O Si O Si O O O O O Si Si O O O Si Si O O O Si O O Si O O O O O O O O O O Hf O Hf Hf Hf O O Hf O O O O O O Hf Hf O Hf Hf O O Hf Hf O O Hf Hf Hf O O O Hf O Hf O Hf Hf O O O O O Hf O O Hf O O O O O O O O O O Hf O O O O O Hf O O Hf O O O Hf O O O O O O O O O U U U O O O U", "tags": "0111111110000101010111011111001000110011111001111100000000010000100101112111222211211221122121221212212121112212111211221111212112112221212222211111111111111111", "positions_angstrom": [[6.223, 4.49, 6.74], [5.76, 4.628, 9.607], [7.968, 2.772, 10.697], [8.871, 4.008, 15.676], [8.952, 9.066, 13.294], [2.693, 4.573, 10.297], [1.212, 4.654, 9.579], [1.22, 0.722, 12.482], [2.765, 3.164, 11.093], [4.187, 0.811, 6.089], [7.568, 8.087, 6.191], [6.368, 3.982, 8.268], [7.666, 4.291, 5.992], [5.098, 6.083, 13.973], [9.73, 7.758, 7.672], [6.3, 3.528, 12.772], [4.166, 2.169, 8.284], [6.943, 7.526, 15.918], [9.373, 4.705, 7.926], [0.107, 1.92, 12.559], [6.097, 7.236, 14.597], [3.724, 2.026, 11.72], [4.89, 8.663, 6.544], [6.072, 5.046, 17.674], [9.006, 7.746, 12.226], [6.445, 5.947, 10.063], [7.752, 7.471, 11.314], [6.488, 9.368, 10.624], [3.679, 10.112, 8.383], [10.27, 10.38, 7.4], [7.267, 10.335, 9.634], [9.988, 9.17, 8.414], [6.169, 7.696, 7.0], [6.127, 0.39, 8.565], [6.394, 7.655, 10.29], [3.525, 7.194, 11.67], [9.416, 6.224, 5.643], [9.2, 7.764, 6.137], [9.315, 3.414, 10.085], [1.22, 2.096, 18.119], [4.566, 5.173, 15.197], [10.332, 8.069, 11.307], [1.09, 8.923, 10.683], [8.571, 9.499, 9.091], [10.389, 3.931, 8.939], [4.847, 7.564, 10.896], [7.846, 1.218, 10.36], [6.427, 3.483, 10.67], [2.727, 5.837, 11.275], [3.922, 6.918, 13.24], [9.216, 4.729, 6.296], [3.746, 9.859, 6.763], [6.428, 7.874, 8.624], [5.076, 3.48, 6.134], [2.205, 9.547, 6.222], [0.645, 10.102, 6.066], [0.906, 2.618, 6.397], [0.977, 9.071, 9.034], [0.717, 1.18, 5.595], [4.96, 2.618, 12.572], [3.995, 2.358, 6.663], [5.842, 6.102, 6.702], [2.51, 2.918, 6.271], [4.596, 0.791, 9.046], [4.319, 1.016, 10.612], [0.59, 2.769, 8.017], [10.373, 3.712, 5.72], [7.868, 8.903, 15.904], [10.183, 8.895, 5.371], [2.44, 8.369, 11.365], [5.576, 0.038, 14.449], [5.916, 5.106, 12.922], [9.772, 4.027, 21.511], [7.975, 6.304, 16.211], [8.007, 4.312, 17.581], [0.551, 1.896, 15.183], [1.024, -0.108, 21.804], [6.272, 7.801, 22.901], [2.768, 2.554, 22.903], [6.272, 9.274, 21.511], [6.044, 7.817, 17.279], [1.052, 4.182, 17.906], [6.272, 1.302, 21.318], [1.114, 7.751, 19.477], [8.12, 5.454, 19.367], [4.52, 1.258, 23.276], [1.022, 1.262, 23.276], [2.889, 8.053, 17.693], [6.202, 6.516, 19.16], [9.772, 2.556, 22.903], [2.774, 9.277, 21.517], [9.883, 1.454, 19.08], [6.269, 2.553, 22.902], [4.571, 5.448, 19.771], [1.022, 6.51, 23.276], [9.775, 7.805, 22.905], [1.284, 9.283, 18.108], [2.772, 1.305, 21.318], [7.939, 0.28, 19.625], [4.522, -0.109, 21.802], [4.52, 5.139, 21.796], [2.185, 1.533, 16.442], [6.275, 6.551, 21.314], [7.939, 3.099, 12.342], [8.018, 1.258, 23.274], [9.722, 5.968, 15.101], [10.242, 5.684, 17.32], [4.531, 9.267, 18.002], [8.023, 6.508, 23.27], [1.021, 5.144, 21.8], [8.057, 9.438, 17.994], [1.018, 3.705, 23.329], [9.237, 0.498, 17.479], [4.779, 0.109, 19.592], [7.43, 2.95, 19.242], [4.521, 3.699, 23.324], [9.812, 6.84, 19.125], [2.913, 5.271, 17.822], [9.778, 1.307, 21.319], [2.773, 7.803, 22.903], [0.938, -0.334, 16.271], [1.028, 5.234, 19.644], [0.999, 0.001, 11.078], [6.867, 2.561, 16.865], [8.02, 3.7, 23.325], [4.624, 2.796, 18.553], [9.774, 9.277, 21.516], [0.031, 7.829, 15.206], [0.172, 4.463, 14.038], [6.271, 4.024, 21.511], [2.914, 6.661, 19.249], [9.125, 6.532, 13.322], [4.524, 6.506, 23.27], [2.771, 6.554, 21.316], [9.783, 6.556, 21.317], [8.581, 1.032, 14.664], [8.021, 5.139, 21.798], [0.913, 10.13, 13.642], [2.769, 4.027, 21.514], [8.022, -0.111, 21.803], [4.524, 8.948, 23.328], [8.021, 8.949, 23.328], [1.024, 8.953, 23.333], [4.261, 4.117, 16.824], [2.735, 1.231, 12.738], [6.19, -0.004, 17.437], [9.665, 3.339, 18.336], [7.917, 7.91, 19.287], [3.03, 0.043, 17.572], [2.266, 3.556, 16.342], [6.646, 3.034, 14.329], [4.128, 4.649, 9.505], [9.878, 8.466, 17.812], [6.258, 1.329, 15.471], [6.063, 1.644, 19.157], [9.904, 9.703, 14.958], [4.266, 2.083, 15.987], [4.663, 7.927, 19.46], [0.752, 0.006, 19.593], [9.613, 2.805, 14.132]]}, "run_times": ["melt and quench of 2 cells with the learned potential PET-MAD, 64 runs (160 atoms): 1,976 to 4,891 s each on 4 vCPUs (AMD EPYC, Intel Xeon).", "r²SCAN relaxation, 128 runs (160 atoms): 357 to 4,882 s each on 16 vCPUs (AMD EPYC, Intel Xeon).", "HSE06 single point, 4 runs (160 atoms): 571 to 777 s each on 16 vCPUs (AMD EPYC)."]}